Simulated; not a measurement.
{"formula": "NbP2S8", "space_group": "P-4n2", "property": "dielectric response", "method": {"name": "r²SCAN perturbation theory, at 0 K", "program": "dft", "known_error": "In our tests against measurements, in r²SCAN, electronic permittivities under 5, in transition metals' compounds, were typically 10% off (4 crystals), and static ones under 20 were 4% off (85, mostly measured at room temperature)."}, "notes": ["The indices and the reflectance, at normal incidence, hold well below the gap and above the vibrations, and the polarisability is by Clausius and Mossotti's relation. A single permittivity is a mean over directions, and the single index and the reflectance follow from the mean electronic permittivity. The principal indices are listed lowest first, and the birefringence is their spread.", "Tensors have x along a and y in the plane of a and b, and a Born tensor is that of the atom at its site's listed position, with a row for each direction of the field. An element's sites are numbered in the structure's order.", "The listed frequencies are harmonic, at Γ and transverse, with each degenerate set given once. Stability away from Γ wasn't calculated.", "The static permittivity is for a cell that keeps its shape, so it leaves out any part from a piezoelectric strain.", "The remaining notes are on the crystal's structure and ground state.", "The gap in r²SCAN is typically 20 to 30% too narrow, by our tests."], "caution": "Some of these results are doubtful; see the notes after them.", "structure": {"cell": {"a": 12.155, "c": 7.579}, "sites": [["Nb", "4f", 0.0832, 0.4168, 0.25], ["P", "8i", 0.075, 0.1737, 0.0746], ["S", "8i", 0.0095, 0.7762, 0.2863], ["S", "8i", 0.0214, 0.8537, 0.8456], ["S", "8i", 0.0582, 0.5591, 0.4868], ["S", "8i", 0.1843, 0.2874, 0.0089]], "relaxed_in": "r²SCAN", "starting_structure": "a measured one from the Crystallography Open Database"}, "values": {"static_permittivity": 6.29, "electronic_permittivity": 4.87, "ionic_permittivity": 1.42, "refractive_index": 2.21, "principal_refractive_indices": [1.954, 2.323, 2.323], "birefringence": 0.369, "reflectance_below_the_gap": 0.142, "electronic_polarisability_Å3_per_formula_unit": 37.6, "static_permittivity_tensor": [[7.26, 0, 0], [0, 7.26, 0], [0, 0, 4.35]], "electronic_permittivity_tensor": [[5.4, 0, 0], [0, 5.4, 0], [0, 0, 3.82]], "born_charges_e": [{"site": "Nb", "mean": 1.64, "tensor": [[1.93, 0.04, 0.45], [0.04, 1.93, 0.45], [0.74, 0.74, 1.07]]}, {"site": "P", "mean": 2.71, "tensor": [[2.11, -0.38, 1.57], [0.09, 4.29, 1.05], [-0.01, 1.11, 1.73]]}, {"site": "S1", "mean": -1.02, "tensor": [[-0.58, 0.02, 0.16], [-0.01, -1.65, 0.67], [-0.25, 0.7, -0.84]]}, {"site": "S2", "mean": -1.18, "tensor": [[-2.0, -0.38, 0.82], [-0.63, -0.88, 0.06], [0.53, 0.18, -0.66]]}, {"site": "S3", "mean": -0.19, "tensor": [[-0.07, 0.1, -0.01], [-0.03, -0.27, -0.2], [-0.18, -0.5, -0.22]]}, {"site": "S4", "mean": -1.14, "tensor": [[-0.9, -0.25, 0.05], [-0.28, -1.97, -0.57], [0.13, -0.5, -0.54]]}], "infrared_active_frequencies_cm-1": [25, 61, 68, 95, 97, 102, 105, 113, 122, 130, 136, 138, 149, 157, 167, 171, 171, 177, 198, 206, 208, 222, 226, 245, 254, 256, 276, 278, 287, 291, 308, 310, 321, 339, 350, 379, 380, 382, 458, 465, 518, 544, 569, 570, 582, 637, 642, 651], "permittivity_that_each_adds": [0.0, 0.0, 0.04, 0.0, 0.0, 0.0, 0.01, 0.0, 0.01, 0.03, 0.0, 0.0, 0.0, 0.0, 0.01, 0.01, 0.01, 0.0, 0.05, 0.01, 0.01, 0.04, 0.0, 0.13, 0.01, 0.06, 0.02, 0.03, 0.22, 0.04, 0.0, 0.02, 0.03, 0.03, 0.0, 0.14, 0.02, 0.01, 0.22, 0.03, 0.0, 0.04, 0.08, 0.02, 0.0, 0.0, 0.01, 0.01], "other_optical_frequencies_cm-1": [51, 69, 72, 93, 94, 120, 127, 130, 134, 136, 159, 167, 167, 168, 173, 197, 214, 220, 220, 223, 228, 229, 235, 240, 241, 275, 277, 293, 305, 308, 324, 324, 328, 352, 378, 378, 385, 395, 395, 519, 562, 581, 584, 587, 590, 590, 635, 638, 650], "highest_polar_longitudinal_frequency_cm-1": 655}, "ground_state": {"method": "r²SCAN", "program": "dft", "energy_above_hull_meV_per_atom": 0, "magnetic_order": "none"}, "notes_on_the_results": {"notes": ["The k-mesh may be coarse for the vibrations. It wasn't refined further, since a small error in their forces would change the static permittivity by under 4%.", "Of the 1.42 that the ions add to the mean permittivity, 0.22 comes from the vibration at 287 cm⁻¹ (kinetic energy 76% S and 22% P), 0.22 from that at 458 cm⁻¹ (52% P and 47% S) and 0.14 from that at 379 cm⁻¹ (87% S and 12% P). The lowest vibration that adds 0.1 or more is at 245 cm⁻¹ (84% S and 13% P), and adds 0.13. The polar vibrations' mean frequency, weighted by what each adds and taken over inverse squares, is 288 cm⁻¹. That leaves out those under 122 cm⁻¹, which together add only 0.07.", "The lowest optical vibration's kinetic energy is 72% S, 16% Nb and 12% P, and the highest one's 63% P and 37% S.", "The remaining notes are on the crystal's structure and ground state.", "Its volume ends 7% larger than in the measured structure from which it began, which is beyond the usual error."]}, "run_times": {"this_property": ["r²SCAN DFPT Γ-point phonons, permittivity and Born charges with their ground state (44 atoms, 16 k-points, further k-points of its own for the field's response): 2.7 min on 16 vCPUs (AMD EPYC)."]}}